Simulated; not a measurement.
{"material": "amorphous SiO₂/largely crystalline HfO₂ with an oxide layer of 50% Dy and 50% Hg", "family": "dipole layers between amorphous silica and largely crystalline hafnia", "design": {"dopant": "Hg", "codopant": "Dy", "share": 50}, "added_cations_1e14_per_cm2": {"Dy": 3.63, "Hg": 3.63}, "method": "Learned potentials made this structure. NEP89 quenched the two films, and PET-MAD relaxed them, and then, with every mass set to 25 u, melted the middle of the stack at 5000 K, held it at 3200 K for 4.5 ps, cooled it to 1400 K in 9 ps and then to 100 K, and relaxed it. r²SCAN in our DFT code at 500 eV (PAW, Γ point, dipole correction) then relaxed it for up to 12 steps, towards 0.12 eV/Å. Atoms tagged 0 stayed where the potentials put them, and those tagged 2 moved as one body. The undoped stacks' and crystalline oxides' values were calculated beforehand in our DFT code, with the same PAW files. A threshold shift is the vacuum step of a blank, which is the same stack with a layer of HfO₂, less this stack's. The learned potential is poor for open 4f shells, so it melted Y in place of Dy, and only the DFT relaxation tells the two apart. There Dy is trivalent, with its 4f electrons held in the core, so their levels are left out of the gap.", "check_against_measurements": "This method missed its check: for six elements, differences between mean shifts were 0.32 V off, where 0.25 was allowed and predicting no change gives 0.44. That supports a large change's direction, and not its size. The other quantities are unchecked. Measured with Dy alone, in other stacks: about −0.25 V from a 1 nm cap, of which an unknown share reached the interface (Van Elshocht et al., Journal of Vacuum Science and Technology B 27, 209, 2009). No measured shift was compared for Hg.", "limits": "There is no silicon channel, gate metal or fixed charge, and the layer was put at the interface by hand. The potentials have no explicit long-range electrostatics. PET-MAD's energies favour large dipoles more than r²SCAN's do, so it probably exaggerates differences between layers. The slab's free faces can set its gap. The melt's height is fixed by an assumed volume for each oxide, which the added thickness mostly repeats.", "note": "This is one small glass. Its step scatters from glass to glass by 0.6 to 1.2 V, depending on the layer, so only the mean of many is a prediction. A state's shares are as our DFT code divides it among the atoms, and another division would give other shares.", "caution": "Some of these results are doubtful; see the notes after them.", "zero_of_the_shifts": "The blank only adds HfO₂ to HfO₂, which should shift nothing, yet its vacuum step lies 0.26 ± 0.05 V from that of the stack with no layer, for an unknown cause. So the zero of these shifts is unsure by about that much, and those from the blank were mostly more negative than the measured ones.", "r2SCAN": {"vacuum_step_hafnia_less_silica_eV": -1.684, "slab_gap_eV": 1.603, "highest_filled_state_shares": {"O": 0.95, "Si": 0.04, "Hf": 0.0, "Dy": 0.01, "Hg": 0.0}, "lowest_empty_state_shares": {"O": 0.44, "Si": 0.0, "Hf": 0.04, "Dy": 0.0, "Hg": 0.52}, "threshold_shift_V": 0.677, "largest_force_left_eV_per_angstrom": 1.231, "dopants": {"Dy": {"effective_coordination_number": 5.23, "oxygen_bond_angstrom": 2.244, "share_of_its_oxygens_on_Si": 0.53, "share_of_its_oxygens_on_Hf": 0.47}, "Hg": {"effective_coordination_number": 2.45, "oxygen_bond_angstrom": 2.096, "share_of_its_oxygens_on_Si": 0.3, "share_of_its_oxygens_on_Hf": 0.6}}, "Si_O_Si_bridges": 42, "oxygens_on_one_Si": 12, "O_O_bonds": 0}, "structure_from_the_learned_potentials": {"cell_angstrom": [10.5, 10.5, 29.0], "elements": "O Si O Si O O O O O O Si O Si O O O O Si O Si O O O Si O O Si O O O O Si Si Si O O Si O Si O O O O O O O Si Si Si O Si O Si Si O Si O O O O Si O Si Si O O O O O O Si O O Hf O O Hf Hf Hf Hf O Hf O O Hf O Hf Hf Hf Hf O Hf O O O Hf O O Hf Hf O O O O O O O O O O O Hf Hf O O O O O Hf O Hf Hf O Hf Hf O O O Hf O O O O O O O Hf O O O O O O O O O Dy Hg Hg O O O Dy O Hg O O Dy Dy O O Hg", "tags": "011100111010010010100100011001100000111000110001110100000111101111111011211212222112122221111221122112222122121211212221211211122221121111121211111111111111111111", "positions_angstrom": [[3.092, 1.121, 7.541], [9.858, 8.891, 11.458], [5.418, 5.693, 9.684], [7.007, 8.334, 11.065], [2.183, 6.984, 5.75], [3.866, 6.94, 7.791], [1.552, 2.301, 9.459], [10.124, 8.016, 10.089], [4.404, 8.774, 14.18], [9.058, 6.115, 8.459], [4.368, 8.535, 12.589], [5.565, 9.463, 7.383], [1.804, 0.98, 8.507], [0.258, 5.494, 10.27], [3.583, 2.873, 5.727], [0.832, 9.074, 6.389], [7.937, 4.444, 10.08], [8.568, 6.41, 6.949], [2.159, 10.3, 9.58], [7.041, 9.083, 7.945], [3.903, 4.361, 8.024], [6.565, 1.92, 16.38], [1.005, 6.893, 8.062], [4.42, 4.039, 6.51], [9.868, 6.897, 6.06], [7.193, 6.727, 11.165], [9.041, 1.218, 11.466], [9.535, 0.22, 5.381], [8.294, 2.97, 8.01], [1.482, 3.765, 11.76], [5.736, 8.95, 11.832], [8.001, 0.454, 5.913], [0.483, 0.132, 6.115], [3.167, 1.306, 5.936], [6.786, 10.088, 5.175], [8.024, 4.979, 6.326], [3.315, 5.809, 11.718], [3.894, 4.367, 12.043], [0.644, 5.153, 11.782], [7.524, 7.674, 7.191], [7.779, 2.079, 5.735], [0.487, 0.898, 7.562], [7.024, 8.861, 9.527], [9.974, 5.32, 12.851], [7.997, 10.326, 7.442], [5.934, 3.531, 6.717], [3.774, 6.914, 6.146], [7.521, 2.961, 9.498], [2.904, 0.127, 11.027], [3.098, 9.258, 11.878], [7.532, 3.424, 6.658], [4.282, 6.935, 12.318], [3.947, 5.738, 8.897], [5.308, 9.598, 5.786], [4.627, 8.132, 5.435], [0.841, 7.464, 6.538], [4.285, 0.281, 5.369], [7.923, 1.61, 10.353], [8.287, 8.837, 11.874], [9.969, 10.456, 11.022], [1.136, 2.366, 11.027], [4.343, 5.45, 5.682], [10.372, 6.662, 9.241], [6.651, 5.259, 10.688], [5.936, 2.995, 9.738], [0.212, 8.437, 12.716], [1.835, 6.124, 12.403], [2.944, 5.966, 10.123], [10.058, 2.462, 11.286], [1.712, 0.873, 5.304], [7.412, 3.292, 16.458], [8.438, 1.212, 12.959], [3.745, 3.128, 21.818], [6.215, 8.416, 18.65], [10.142, 1.334, 19.187], [8.946, 8.374, 23.772], [0.912, 8.234, 17.527], [10.243, 3.123, 23.401], [2.331, 8.376, 22.3], [4.995, 3.124, 23.402], [6.466, 10.124, 22.01], [4.258, 7.843, 15.95], [4.091, 1.224, 17.926], [8.995, 6.623, 21.815], [8.396, 7.668, 16.492], [8.946, 1.376, 23.772], [10.242, 6.623, 23.4], [10.244, 10.123, 23.401], [7.58, 1.374, 22.297], [2.516, 5.263, 16.84], [9.89, 6.706, 17.532], [3.404, 3.171, 19.291], [6.302, 8.157, 16.534], [8.995, 10.123, 21.815], [3.697, 8.377, 23.776], [6.19, 5.024, 18.635], [1.758, 10.007, 17.964], [3.696, 4.88, 23.776], [2.33, 4.877, 22.301], [3.438, 6.63, 19.644], [5.438, 3.204, 19.258], [0.887, 4.874, 23.823], [3.696, 1.377, 23.775], [8.946, 4.875, 23.773], [1.218, 6.626, 22.012], [10.193, 4.777, 19.575], [8.996, 3.124, 21.814], [6.139, 8.373, 23.82], [7.792, 1.366, 20.202], [6.468, 3.123, 22.012], [1.416, 5.037, 15.128], [4.994, 10.123, 23.402], [9.047, 10.076, 19.684], [8.353, 3.512, 15.172], [6.138, 1.374, 23.823], [10.033, 8.762, 16.076], [1.217, 3.124, 22.013], [1.217, 10.126, 22.012], [7.581, 4.874, 22.297], [6.532, 4.641, 16.688], [2.33, 1.375, 22.301], [9.194, 6.513, 19.517], [2.308, 3.409, 17.601], [7.58, 8.374, 22.297], [3.317, 10.183, 19.301], [5.355, 10.044, 19.443], [5.458, 6.751, 19.584], [3.745, 10.125, 21.817], [4.994, 6.623, 23.401], [6.466, 6.623, 22.01], [3.746, 6.627, 21.816], [4.102, 5.941, 15.771], [4.135, 5.13, 18.261], [0.888, 8.374, 23.824], [6.503, 4.491, 12.147], [2.656, 1.428, 20.132], [9.183, 3.091, 19.683], [7.806, 9.841, 18.105], [2.639, 4.83, 20.25], [0.888, 1.373, 23.825], [2.092, 7.72, 15.882], [6.138, 4.873, 23.823], [7.683, 4.855, 20.125], [7.73, 8.399, 20.222], [4.131, 2.242, 13.964], [7.586, 6.707, 18.223], [6.352, 1.296, 18.479], [9.608, 1.295, 14.717], [0.392, 1.191, 16.992], [1.875, 1.164, 11.821], [8.12, 3.112, 17.968], [1.907, 6.56, 18.243], [8.03, 4.991, 13.667], [4.276, 0.896, 10.88], [4.142, 1.645, 15.921], [4.094, 8.33, 17.96], [10.226, 8.45, 19.358], [0.449, 7.086, 14.322], [5.131, 2.62, 11.746], [8.644, 6.708, 14.833], [2.624, 8.429, 20.193], [2.707, 3.724, 14.19]]}, "structure_after_r2SCAN": {"cell_angstrom": [10.5, 10.5, 29.0], "elements": "O Si O Si O O O O O O Si O Si O O O O Si O Si O O O Si O O Si O O O O Si Si Si O O Si O Si O O O O O O O Si Si Si O Si O Si Si O Si O O O O Si O Si Si O O O O O O Si O O Hf O O Hf Hf Hf Hf O Hf O O Hf O Hf Hf Hf Hf O Hf O O O Hf O O Hf Hf O O O O O O O O O O O Hf Hf O O O O O Hf O Hf Hf O Hf Hf O O O Hf O O O O O O O Hf O O O O O O O O O Dy Hg Hg O O O Dy O Hg O O Dy Dy O O Hg", "tags": "011100111010010010100100011001100000111000110001110100000111101111111011211212222112122221111221122112222122121211212221211211122221121111121211111111111111111111", "positions_angstrom": [[3.092, 1.121, 7.541], [9.806, 8.85, 11.399], [5.398, 5.718, 9.7], [6.996, 8.285, 11.031], [2.183, 6.984, 5.75], [3.866, 6.94, 7.791], [1.662, 2.316, 9.462], [10.14, 7.832, 10.188], [4.356, 8.961, 13.967], [9.058, 6.115, 8.459], [4.283, 8.537, 12.42], [5.565, 9.463, 7.383], [1.804, 0.98, 8.507], [0.294, 5.308, 10.139], [3.583, 2.873, 5.727], [0.832, 9.074, 6.389], [7.882, 4.411, 10.072], [8.568, 6.41, 6.949], [2.044, 10.247, 9.529], [7.041, 9.083, 7.945], [3.903, 4.361, 8.024], [6.667, 1.824, 15.872], [1.005, 6.893, 8.062], [4.42, 4.039, 6.51], [9.868, 6.897, 6.06], [7.18, 6.686, 11.213], [8.993, 1.123, 11.268], [9.535, 0.22, 5.381], [8.294, 2.97, 8.01], [1.281, 3.64, 11.855], [5.661, 8.893, 11.676], [8.001, 0.454, 5.913], [0.483, 0.132, 6.115], [3.167, 1.306, 5.936], [6.786, 10.088, 5.175], [8.024, 4.979, 6.326], [3.232, 5.809, 11.645], [3.756, 4.334, 11.884], [0.533, 5.071, 11.695], [7.524, 7.674, 7.191], [7.779, 2.079, 5.735], [0.487, 0.898, 7.562], [7.082, 8.828, 9.518], [9.839, 5.39, 12.698], [7.997, 10.326, 7.442], [5.934, 3.531, 6.717], [3.774, 6.914, 6.146], [7.462, 2.948, 9.45], [2.772, 0.075, 10.962], [2.973, 9.175, 11.741], [7.532, 3.424, 6.658], [4.16, 6.922, 12.333], [3.947, 5.738, 8.897], [5.308, 9.598, 5.786], [4.627, 8.132, 5.435], [0.841, 7.464, 6.538], [4.285, 0.281, 5.369], [7.688, 1.594, 10.414], [8.248, 8.801, 11.883], [9.84, 10.343, 10.757], [1.059, 2.304, 10.964], [4.343, 5.45, 5.682], [10.4, 6.571, 9.216], [6.618, 5.248, 10.681], [5.868, 3.003, 9.56], [0.156, 8.588, 12.719], [1.72, 6.076, 12.291], [2.907, 6.048, 10.069], [9.955, 2.368, 10.922], [1.712, 0.873, 5.304], [7.521, 3.189, 15.918], [8.594, 1.008, 12.838], [3.748, 3.14, 21.305], [6.244, 8.359, 18.228], [10.099, 1.389, 18.656], [8.949, 8.386, 23.259], [1.088, 8.259, 17.31], [10.246, 3.135, 22.888], [2.334, 8.387, 21.787], [4.998, 3.135, 22.889], [6.469, 10.135, 21.497], [4.269, 7.883, 15.597], [4.165, 1.2, 17.528], [8.998, 6.634, 21.302], [8.418, 7.965, 16.138], [8.949, 1.388, 23.259], [10.246, 6.634, 22.887], [10.247, 10.134, 22.888], [7.583, 1.385, 21.784], [2.567, 5.32, 16.391], [10.006, 6.985, 16.956], [3.546, 3.197, 18.94], [6.28, 8.186, 16.14], [8.998, 10.134, 21.302], [3.7, 8.388, 23.263], [6.296, 4.954, 18.008], [1.891, 10.087, 17.5], [3.699, 4.892, 23.263], [2.333, 4.888, 21.788], [3.526, 6.612, 19.188], [5.549, 3.187, 18.779], [0.89, 4.885, 23.31], [3.699, 1.388, 23.262], [8.949, 4.887, 23.26], [1.221, 6.637, 21.498], [10.186, 4.828, 18.99], [9.0, 3.136, 21.301], [6.142, 8.384, 23.307], [7.814, 1.347, 19.682], [6.471, 3.135, 21.499], [1.398, 4.942, 14.835], [4.997, 10.134, 22.888], [9.073, 10.126, 19.199], [8.533, 3.418, 14.727], [6.142, 1.385, 23.31], [10.098, 9.221, 15.829], [1.22, 3.136, 21.5], [1.22, 10.137, 21.499], [7.584, 4.885, 21.784], [6.613, 4.573, 15.991], [2.333, 1.387, 21.788], [9.2, 6.557, 19.067], [2.321, 3.406, 17.212], [7.583, 8.386, 21.784], [3.436, 10.171, 18.964], [5.442, 10.022, 19.008], [5.547, 6.638, 19.042], [3.748, 10.136, 21.304], [4.997, 6.634, 22.888], [6.47, 6.635, 21.497], [3.749, 6.638, 21.303], [4.156, 5.995, 15.356], [4.193, 5.027, 17.768], [0.891, 8.386, 23.311], [6.398, 4.44, 12.101], [2.663, 1.443, 19.635], [9.159, 3.165, 19.203], [7.854, 9.78, 17.592], [2.686, 4.836, 19.756], [0.891, 1.385, 23.312], [2.087, 7.628, 15.582], [6.142, 4.884, 23.31], [7.716, 4.879, 19.6], [7.759, 8.374, 19.708], [4.063, 2.068, 13.62], [7.684, 6.696, 17.673], [6.412, 1.266, 17.967], [9.473, 0.023, 14.388], [1.221, 1.642, 17.03], [1.704, 1.06, 11.785], [8.017, 3.193, 17.515], [1.934, 6.503, 17.887], [7.874, 5.106, 13.606], [4.136, 0.85, 10.811], [4.172, 1.456, 15.513], [4.097, 8.29, 17.612], [10.263, 8.492, 18.977], [0.42, 6.974, 14.097], [5.056, 2.593, 11.521], [8.65, 6.958, 14.525], [2.582, 8.417, 19.656], [2.637, 3.537, 13.951]]}, "notes_on_the_results": {"known_limit": "Where our DFT code holds a lanthanide's 4f shell in the core, it uses pslibrary's PAW files with an added f projector. That projector was set by agreement with VASP, so a repeat in VASP isn't wholly independent. "}, "run_times": ["melt and quench of 2 cells with the learned potential PET-MAD, 64 runs (162 atoms): 2,277 to 5,205 s each on 4 vCPUs (AMD EPYC, Intel Xeon).", "r²SCAN relaxation in our DFT code, 122 runs (162 atoms): 187 to 1,549 s each on 16 vCPUs (AMD EPYC, Intel Xeon).", "HSE06 single point in our DFT code, 3 runs (162 atoms): 560 to 1,473 s each on 16 vCPUs (AMD EPYC, Intel Xeon)."]}